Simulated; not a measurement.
{"formula": "GdAu2", "space_group": "I4/mmm", "property": "Bader charges", "method": {"name": "r²SCAN, with Bader's analysis of the density", "program": "our DFT code", "known_error": "In our tests on over 100 crystals, our DFT code's and VASP's mean charges of an element differed by 0.01 e in the median, and by about 0.3 e at most, in perchlorates, where our DFT code's match a calculation with all the electrons."}, "notes": ["A Bader charge is not an oxidation state: in a salt it's usually smaller, and in an alloy it also counts how the atoms share the space.", "Our own script averages the atoms' charges, and gives any maximum of the density on a bond between two like atoms of a non-metal or metalloid to those atoms.", "Electrons between the atoms, as in an electride, count as an atom's unless the density has a maximum there.", "The values leave out spin–orbit coupling.", "The remaining notes are on the crystal's structure and ground state.", "r²SCAN can choose the wrong magnetic order in a metal."], "caution": "The crystal's structure or ground state is in some doubt; see the notes after the results.", "structure": {"cell": {"a": 3.763, "c": 9.075}, "sites": [["Gd", "2a", 0, 0, 0], ["Au", "4e", 0, 0, 0.3343]], "relaxed_in": "r²SCAN", "starting_structure": "a calculated one from the Materials Project"}, "values": {"mean_charges_e": {"Gd": 1.68, "Au": -0.84}, "mean_basin_volumes_Å3": {"Gd": 16.2, "Au": 24.0}}, "ground_state": {"method": "r²SCAN", "program": "our DFT code", "energy_above_hull_meV_per_atom": 0, "magnetic_order": "antiferromagnetic"}, "notes_on_the_results": {"notes": ["The remaining notes are on the crystal's structure and ground state.", "Learned potentials relaxed some other structures of this formula and put them higher, and DFT didn't calculate them, so one may still be lower."]}, "run_times": {"this_property": ["Our DFT code, r²SCAN single point with Bader charges (6 atoms, 1,944 k-points, spin-polarised): 37 s on 16 vCPUs (AMD EPYC)."]}}